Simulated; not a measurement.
{"formula": "Tl2PdSe2", "space_group": "Pbam", "property": "Seebeck coefficient against doping and temperature", "of": {"carriers": "electrons"}, "method": {"name": "Boltzmann equation at a constant relaxation time, on HSE06's bands with spin–orbit coupling, as our own script fitted them to its levels and r²SCAN's", "program": "The DFT code and BoltzTraP2 26.3.1", "known_error": "In our tests on five undoped semimetals at 300 K, it had the wrong sign in two, and missed the measured coefficients by 8 to 79 μV/K, while it gave another, Fe₂VAl, a false gap of about 1 eV. In later tests with the DFT code on ScAs and WSi₂, whose bands overlap by over 1 eV, it had the right signs, and missed their small coefficients by up to 7 μV/K. Our only test on a doped crystal whose bands overlap by over 0.1 eV in r²SCAN was Cu₃SbSe₄, which is really a semiconductor, and there it missed measured coefficients by up to 370 μV/K."}, "notes": ["BoltzTraP2 interpolated the bands from 453 k-points that symmetry leaves distinct, and misses further points near the edges by about 2 meV.", "Each mass is that of one parabolic band with as many electrons and the same conductivity or Seebeck coefficient. Those are of the electrons alone, and count the undoped crystal's own among them.", "The values without an axis are for grains of all orientations side by side.", "While one sign of carrier conducts, the coefficient depends on how the relaxation time changes with energy, and not on its length. The second set of values has scattering in proportion to the density of states, which in doped crystals missed measurements by more, nearly always falling short, and sometimes had the wrong sign.", "Doping only moves the Fermi level in the static crystal's bands, which is crude at 10²¹ per cm³. Phonon drag and polarons are left out, and whether the crystal can be so doped or so heated isn't calculated."], "caution": "Some of these results are doubtful; see the notes after them.", "structure": {"cell": {"a": 6.035, "b": 11.373, "c": 3.695}, "sites": [["Tl", "4g", 0.1131, 0.347, 0], ["Pd", "2a", 0, 0, 0], ["Se", "4h", 0.1795, 0.1124, 0.5]], "relaxed_in": "r²SCAN+rVV10", "starting_structure": "a calculated one from the Materials Project"}, "values": {"net_doping_per_cm3": [1e+18, 1e+19, 1e+20, 1e+21], "seebeck_coefficient_microvolt_per_K": {"300 K": [-191, -270, -145, -62], "600 K": [-104, -164, -236, -102], "900 K": [-85, -103, -205, -128]}, "seebeck_coefficient_with_scattering_by_density_of_states_microvolt_per_K": {"300 K": [-142, -156, -51, -38], "600 K": [15, -24, -104, -58], "900 K": [34, 26, -53, -75]}, "seebeck_coefficient_by_axis_microvolt_per_K": {"a": {"300 K": [-352, -284, -154, -65], "600 K": [-301, -315, -255, -103], "900 K": [-241, -250, -266, -129]}, "b": {"300 K": [32, -248, -142, -61], "600 K": [79, 18, -208, -100], "900 K": [63, 48, -97, -124]}, "c": {"300 K": [-309, -273, -139, -60], "600 K": [-216, -250, -237, -102], "900 K": [-166, -181, -238, -130]}}, "conductivity_over_relaxation_time_1e18_per_ohm_m_s": {"300 K": [0.27, 0.98, 8.7, 67], "600 K": [2.3, 2.5, 7.9, 63], "900 K": [6.5, 6.6, 9.5, 57]}, "conductivity_over_relaxation_time_by_axis_1e18_per_ohm_m_s": {"a": {"300 K": [0.21, 0.92, 8.5, 75], "600 K": [1.6, 2.0, 8.1, 69], "900 K": [4.7, 5.0, 9.2, 63]}, "b": {"300 K": [0.31, 0.74, 6.4, 47], "600 K": [3.1, 2.9, 5.9, 44], "900 K": [8.4, 8.2, 8.5, 40]}, "c": {"300 K": [0.3, 1.3, 11, 79], "600 K": [2.2, 2.6, 9.7, 74], "900 K": [6.3, 6.5, 11, 69]}}, "undoped_seebeck_coefficient_microvolt_per_K": {"300 K": -100, "600 K": -97, "900 K": -83}, "undoped_seebeck_coefficient_with_scattering_by_density_of_states_microvolt_per_K": {"300 K": -85, "600 K": 20, "900 K": 35}, "undoped_seebeck_coefficient_by_axis_microvolt_per_K": {"a": {"300 K": -332, "600 K": -299, "900 K": -240}, "b": {"300 K": 136, "600 K": 85, "900 K": 65}, "c": {"300 K": -267, "600 K": -211, "900 K": -165}}, "undoped_conductivity_over_relaxation_time_1e18_per_ohm_m_s": {"300 K": 0.24, "600 K": 2.3, "900 K": 6.4}, "undoped_conductivity_over_relaxation_time_by_axis_1e18_per_ohm_m_s": {"a": {"300 K": 0.16, "600 K": 1.6, "900 K": 4.7}, "b": {"300 K": 0.33, "600 K": 3.1, "900 K": 8.4}, "c": {"300 K": 0.24, "600 K": 2.2, "900 K": 6.2}}, "undoped_carriers_of_each_sign_per_cm3": {"300 K": 1.5e+18, "600 K": 1.7e+19, "900 K": 5.4e+19}, "fermi_level_above_the_conduction_band_bottom_eV": {"300 K": [-0.04, 0.0, 0.09, 0.24], "600 K": [-0.06, -0.05, 0.04, 0.23], "900 K": [-0.08, -0.07, -0.01, 0.2]}, "conductivity_mass_in_electron_masses": {"300 K": [0.29, 0.3, 0.33, 0.42], "600 K": [0.35, 0.36, 0.37, 0.45], "900 K": [0.42, 0.42, 0.42, 0.49]}, "seebeck_mass_in_electron_masses": {"300 K": [0.83, 0.89, 1.3, 2.1], "600 K": [1.4, 1.5, 1.6, 1.8], "900 K": [1.6, 1.6, 1.7, 1.7]}, "highest_power_factor_over_relaxation_time_1e10_W_per_m_K2_s": {"300 K": 31, "600 K": 73, "900 K": 99}, "doping_at_that_power_factor_per_cm3": {"300 K": 6e+20, "600 K": 6e+20, "900 K": 7e+20}, "seebeck_coefficient_at_that_power_factor_microvolt_per_K": {"300 K": -87, "600 K": -139, "900 K": -155}, "with_a_coefficient_of_at_least_100_microvolt_per_K": {"highest_power_factor_over_relaxation_time_1e10_W_per_m_K2_s": {"300 K": 30}, "doping_at_that_power_factor_per_cm3": {"300 K": 4e+20}, "seebeck_coefficient_at_that_power_factor_microvolt_per_K": {"300 K": -100}}, "gap_of_these_bands_eV": 0.11}, "ground_state": {"method": "r²SCAN+rVV10", "program": "dft", "energy_above_hull_meV_per_atom": 0, "magnetic_order": "none"}, "notes_on_the_results": {"notes": ["The bands are r²SCAN's, corrected by a fit to HSE06's own levels at 51 k-points. Near the edges the fit misses a point that is left out of it by about 9 meV, on average.", "The bands have a gap of 0.11 eV, against an overlap of 0.22 eV in r²SCAN with spin–orbit coupling. A narrow gap or an overlap can change much with the method, and these results with it. HSE06 was made self-consistent on a thin k-mesh, which can widen a narrow gap by about 0.05 eV.", "Within 0.3 eV of their bottom, the conduction bands have minima at a point near k = (0.18, 0, 0.5) (2 valleys), at a point near k = (0, 0, 0.25) (2 valleys, 0.03 eV higher), at a point near k = (0, 0.5, 0.4) (2 valleys, 0.06 eV higher), at a point near k = (0.5, 0.5, 0.3) (2 valleys, shared by 2 bands, 0.13 eV higher) and further off at other points. Here k is in the reciprocal axes of the conventional cell. Near the valence band's top the fit misses one of HSE06's own levels by 36 meV. Valleys with a barrier of under 15 meV between them count as one.", "If the real crystal has a gap, even HSE06 may leave it too narrow or closed, since the structure was relaxed without one, which can move the bonds that set it.", "The undoped crystal's own electrons and holes change the coefficient by 10 μV/K or more up to 10¹⁹ per cm³ at 300 K, up to 10²⁰ at 600 K and up to 10²⁰ at 900 K, and the second set's often at heavier doping and lower temperature too. Those values hang on the gap, and on giving electrons and holes the same relaxation time.", "The undoped values hang on the gap, and the coefficient above all on the assumption that electrons and holes have the same relaxation time. At 600 and 900 K the two sets disagree even in its sign, so the bands alone don't settle it.", "The highest power factor is sought among the dopings of 10¹⁷ to 10²¹ per cm³ that give the coefficient the carriers' own sign, and leave the Fermi level within 0.5 eV of the gap. At 300 K its coefficient is under 100 μV/K in size, so the carriers' own conduction of heat would leave a poor thermoelectric.", "The remaining notes are on the crystal's structure and ground state.", "The ground state's bands, in r²SCAN+rVV10, touch or overlap only slightly, and that functional can close a real gap.", "Spin–orbit coupling takes the ground state's density of states at the Fermi level from 0.08 to 0.12 per eV per atom."]}, "run_times": {"this_property": ["r²SCAN single point, 2 runs (10 atoms): 7 s (32 k-points) and 24 s (360 k-points) on 4 vCPUs (Intel Xeon).", "r²SCAN single point with band energies, 2 runs (10 atoms, 192 k-points): 13 s (bands at 190 k-points) and 16 s (bands at 536 k-points) on 16 vCPUs (Intel Xeon).", "r²SCAN single point with band energies, 2 runs (10 atoms, 192 k-points): 19 s (bands at 10 k-points) and 21 s (bands at 21 k-points) on 4 vCPUs (Intel Xeon).", "r²SCAN+SOC single point with band energies, 11 runs (10 atoms, 216 k-points): from 21 s to 71 s (both of those: bands at 77 k-points) on 16 vCPUs, summing to 6.1 min.", "Gaussian-process model of a hybrid's correction to the bands, 4 runs: 1 to 2 s each on 4 vCPUs (AMD EPYC), summing to 7 s.", "HSE06+SOC single point with band energies, 4 runs (10 atoms, 20 k-points, light settings): from 58 s (bands at 9 k-points) to 3.2 min (bands at 12 k-points) on 16 vCPUs, summing to 7.2 min.", "BoltzTraP2, band interpolation and Boltzmann transport (10 atoms, 8 bands, 453 irreducible k-points): 4 s on 4 vCPUs (AMD EPYC).", "BoltzTraP2, band interpolation and search for valleys (10 atoms, 8 bands, 453 irreducible k-points): 3 s on 4 vCPUs (AMD EPYC).", "Together these used 3.8 vCPU-hours."]}}